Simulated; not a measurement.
{"formula": "La2O2(O2)", "space_group": "Amm2", "property": "orbital make-up of the electronic states", "method": {"name": "r²SCAN, with Löwdin's projections of the states", "program": "our DFT code", "known_error": "In our tests on 61 crystals, our DFT code and VASP agreed within 0.05 eV on a centre and 1 point on a share nine times in ten, but another choice of orbitals often changes a share by 10 to 60% of itself, and typically moves a centre by 0.1 eV, or by 0.3 for an early metal's d and 0.7 for a metal's p."}, "notes": ["Our DFT code projects the states on free atoms' orbitals, made orthogonal by Löwdin's method, and our own script averages over energy, so counts and shares are approximate.", "A shell's centre is the mean energy of the middle 80% of its filled states, over all its element's atoms, and its marks are the means around their 10% and 90% points. Its count includes its share of the bonds, so a formally empty shell has one too.", "What a shell has below the lowest energy that is counted, as in the 2s bands of N, O and F, is left out, so its count can be short.", "Energies are from the valence-band top, and states are counted down to −12 eV. A shell may have gaps between its marks, so its centre is a mean and needn't be a level. Weight in a distant band can pull a mark far out, and the centre too.", "The shares of the highest filled and the lowest empty state are means over any states that are degenerate with them. Those within 0.3 eV can differ, since a flatter band nearby can outweigh that state.", "The rest of the states lies in shells that aren't named, such as most elements' outer s, or in no orbital, as between the atoms. Most metals' empty p shells aren't projected on, so their neighbours' counts and shares take in part of that weight.", "The d shell of La is wide enough to take in part of the neighbours' states, so its weight in the filled states can be too high.", "The f shell of La is empty in the free atom, so its count is mixed in from other states, and its weight in the filled states depends much on the projection.", "r²SCAN puts the empty f levels of La too low, so their share of the lowest empty states can be too high.", "The remaining notes are on the crystal's structure and ground state.", "The gap in r²SCAN is typically 20 to 30% too narrow, by our tests."], "structure": {"cell": {"a": 4.305, "b": 3.748, "c": 11.523}, "sites": [["La", "2a", 0, 0, 0], ["La", "2b", 0.5, 0, 0.2851], ["O", "2a", 0, 0, 0.3729], ["O", "2b", 0.5, 0, 0.9111], ["O", "4c", 0.1735, 0, 0.6491]], "relaxed_in": "r²SCAN", "starting_structure": "a calculated one from the Alexandria database"}, "values": {"filled_shells": {"La 5d": {"electrons_per_atom": 1.1, "centre_eV": -2.52, "lower_mark_eV": -4.6, "upper_mark_eV": -1.2}, "La 4f": {"electrons_per_atom": 0.2, "centre_eV": -1.65, "lower_mark_eV": -3.1, "upper_mark_eV": -0.7}, "O 2p": {"electrons_per_atom": 4.5, "centre_eV": -2.44, "lower_mark_eV": -5.0, "upper_mark_eV": -0.7}}, "shares_within_0.3_eV_of_the_valence_band_top_percent": {"O 2p": 95, "La 4f": 1, "La 5d": 1, "the rest": 3}, "shares_within_0.3_eV_of_the_conduction_band_bottom_percent": {"O 2p": 48, "La 5d": 23, "La 4f": 7, "the rest": 22}, "shares_of_the_highest_filled_state_percent": {"O 2p": 97, "the rest": 3}, "shares_of_the_lowest_empty_state_percent": {"O 2p": 44, "La 5d": 25, "La 4f": 5, "the rest": 25}}, "ground_state": {"method": "r²SCAN", "program": "our DFT code", "energy_above_hull_meV_per_atom": 69, "magnetic_order": "none"}, "notes_on_the_results": {"notes": ["The remaining notes are on the crystal's structure and ground state.", "The crystal lies 69 meV per atom above another structure of this formula, one built by analogy with a form of NdO₂, in space group C2/m."]}, "run_times": {"this_property": ["Our DFT code, r²SCAN single point with density of states (6 atoms, 294 k-points, 3,328-point k-mesh for the density of states): 20 s on 16 vCPUs (AMD EPYC)."]}}